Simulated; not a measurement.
{"material": "amorphous SiO₂/largely crystalline HfO₂ with an oxide layer of 75% Ti and 25% Ta", "family": "dipole layers between amorphous silica and largely crystalline hafnia", "design": {"dopant": "Ti", "codopant": "Ta", "share": 25}, "added_cations_1e14_per_cm2": {"Ta": 1.81, "Ti": 5.44}, "method": "Learned potentials made this structure. NEP89 quenched the two films, and PET-MAD relaxed them, and then, with every mass set to 25 u, melted the middle of the stack at 5000 K, held it at 3200 K for 4.5 ps, cooled it to 1400 K in 9 ps and then to 100 K, and relaxed it. r²SCAN at 500 eV (PAW, Γ point, dipole correction) then relaxed it for up to 12 steps, towards 0.12 eV/Å. Atoms tagged 0 stayed where the potentials put them, and those tagged 2 moved as one body. The undoped stacks' and crystalline oxides' values were calculated beforehand in the DFT code, with the same PAW files. A threshold shift is the vacuum step of a blank, which is the same stack with a layer of HfO₂, less this stack's.", "check_against_measurements": "This method missed its check: for six elements, differences between mean shifts were 0.32 V off, where 0.25 was allowed and predicting no change gives 0.44. That supports a large change's direction, and not its size. The other quantities are unchecked. Measured with Ti alone, in other stacks: about +0.25 V for 1 nm of its oxide (Maeng et al., Applied Physics Letters 96, 082905, 2010).", "limits": "There is no silicon channel, gate metal or fixed charge, and the layer was put at the interface by hand. The potentials have no explicit long-range electrostatics. PET-MAD's energies favour large dipoles more than r²SCAN's do, so it probably exaggerates differences between layers. The slab's free faces can set its gap. The melt's height is fixed by an assumed volume for each oxide, which the added thickness mostly repeats.", "note": "This is one small glass. Its step scatters from glass to glass by 0.6 to 1.2 V, depending on the layer, so only the mean of many is a prediction. A state's shares are as the DFT code divides it among the atoms, and another division would give other shares.", "zero_of_the_shifts": "The blank only adds HfO₂ to HfO₂, which should shift nothing, yet its vacuum step lies 0.26 ± 0.05 V from that of the stack with no layer, for an unknown cause. So the zero of these shifts is unsure by about that much, and those from the blank were mostly more negative than the measured ones.", "threshold_shift_of_all_cells_V": {"mean": -0.002, "standard_error": 0.066, "cells": 128, "mean_from_the_stack_with_no_layer": 0.263}, "r2SCAN": {"vacuum_step_hafnia_less_silica_eV": -2.674, "slab_gap_eV": 3.267, "highest_filled_state_shares": {"O": 0.96, "Si": 0.02, "Hf": 0.0, "Ti": 0.02, "Ta": 0.0}, "lowest_empty_state_shares": {"O": 0.21, "Si": 0.0, "Hf": 0.02, "Ti": 0.73, "Ta": 0.03}, "threshold_shift_V": 0.73, "largest_force_left_eV_per_angstrom": 0.073, "dopants": {"Ta": {"effective_coordination_number": 4.82, "oxygen_bond_angstrom": 1.927, "share_of_its_oxygens_on_Si": 0.5, "share_of_its_oxygens_on_Hf": 0.4}, "Ti": {"effective_coordination_number": 4.43, "oxygen_bond_angstrom": 1.874, "share_of_its_oxygens_on_Si": 0.42, "share_of_its_oxygens_on_Hf": 0.42}}, "Si_O_Si_bridges": 40, "oxygens_on_one_Si": 16, "O_O_bonds": 0}, "structure_from_the_learned_potentials": {"cell_angstrom": [10.5, 10.5, 29.0], "elements": "O O O O O Si Si O Si Si Si Si O O O O O O Si O O O Si O Si Si O Si Si O O O O O O Si O O O O Si O O O O Si Si Si O O O Si Si Si O O O O O O O Si O O O Si O O Si Si O O Hf Hf O Hf Hf O Hf O O O O O Hf O O O O Hf O O Hf Hf Hf Hf Hf O Hf O O Hf Hf O O O O O O O O Hf O O Hf O Hf O O O O O Hf O O Hf O O O O O Hf O O O O Hf O Hf O O O Hf O Ti O O O Ti O O Ti Ta O O Ti Ti O O O Ti O O O O Ta O O O", "tags": "1110001010101101001111000100110001011100111010110101001111011100011100002121211222111211111221211111222121112222222222212111111221222111211212221111111111111111111111111", "positions_angstrom": [[7.072, 0.704, 9.434], [1.056, 7.921, 9.384], [9.484, 8.381, 12.3], [3.056, 2.138, 5.185], [9.836, 2.84, 7.478], [6.588, 8.017, 8.435], [8.946, 6.903, 11.846], [6.633, 6.939, 7.231], [2.644, 8.206, 9.196], [5.746, 5.693, 6.743], [4.546, 6.218, 14.302], [9.728, 3.36, 5.924], [9.236, 10.17, 10.398], [7.222, 4.537, 18.085], [7.892, 8.933, 8.28], [2.907, 1.972, 11.102], [4.562, 0.267, 6.353], [6.863, 2.815, 7.418], [6.361, 7.969, 11.451], [0.578, 1.152, 12.114], [4.034, 7.504, 15.168], [6.257, 7.481, 9.91], [1.737, 2.535, 6.019], [1.404, 1.349, 7.095], [3.181, 6.99, 6.598], [0.416, 6.487, 9.774], [0.522, 5.616, 8.427], [4.098, 9.515, 7.219], [8.674, 9.707, 11.846], [3.298, 0.196, 13.024], [2.936, 9.624, 8.371], [5.341, 8.984, 8.108], [10.031, 4.957, 6.049], [1.841, 10.046, 10.872], [1.696, 6.51, 6.197], [1.541, 1.137, 10.772], [3.375, 7.722, 10.542], [7.124, 9.383, 11.573], [3.284, 7.019, 8.233], [5.412, 4.876, 8.104], [3.949, 1.523, 12.308], [0.703, 1.717, 9.53], [3.828, 6.11, 12.858], [1.871, 3.975, 6.788], [4.672, 4.772, 15.081], [6.883, 3.196, 5.823], [0.453, 5.01, 12.34], [9.419, 7.503, 16.289], [3.531, 8.483, 6.096], [1.298, 4.925, 13.719], [0.426, 2.668, 5.063], [3.548, 7.552, 12.115], [5.512, 3.273, 8.218], [0.095, 1.511, 8.051], [9.374, 6.684, 10.28], [7.359, 6.836, 12.041], [9.618, 5.823, 12.799], [1.155, 5.788, 11.075], [6.562, 4.777, 5.694], [5.41, 1.237, 11.651], [7.873, 2.257, 11.395], [8.369, 10.306, 9.014], [9.449, 0.382, 7.953], [4.343, 6.039, 6.018], [8.344, 2.953, 5.216], [6.546, 1.756, 10.596], [5.721, 2.889, 9.759], [5.029, 8.216, 12.303], [0.892, 5.282, 6.889], [4.426, 1.811, 5.976], [4.299, 2.592, 7.399], [5.72, 2.302, 5.128], [7.419, 1.845, 23.507], [0.311, 3.173, 19.835], [2.166, 0.701, 23.926], [0.488, 8.506, 19.68], [3.918, 1.852, 23.506], [5.594, 9.626, 20.362], [9.459, 0.623, 18.363], [2.163, 5.955, 23.934], [0.416, 3.105, 21.928], [9.166, 8.395, 23.875], [5.137, 2.336, 16.401], [3.349, 1.282, 18.998], [4.191, 2.867, 19.736], [5.671, 0.701, 23.929], [7.644, 10.127, 18.22], [0.78, 1.786, 18.536], [2.828, 1.073, 15.977], [7.469, 2.999, 19.641], [9.151, 1.818, 20.012], [0.414, 5.63, 22.119], [3.914, 7.105, 23.504], [2.192, 0.445, 17.683], [9.167, 9.763, 22.397], [5.729, 5.866, 18.895], [7.282, 8.757, 19.649], [5.827, 4.288, 20.326], [9.007, 5.55, 18.328], [1.496, 6.898, 19.721], [9.164, 5.953, 23.937], [0.415, 1.848, 23.507], [5.668, 9.766, 22.401], [10.01, 1.051, 16.37], [5.666, 5.957, 23.933], [2.171, 3.587, 15.88], [3.99, 2.546, 13.559], [2.23, 3.934, 20.222], [7.419, 0.38, 22.109], [5.666, 3.143, 23.881], [9.167, 3.14, 23.889], [2.165, 9.769, 22.398], [2.163, 8.396, 23.87], [0.415, 8.356, 21.917], [7.417, 7.102, 23.506], [0.415, 0.383, 22.111], [9.166, 4.512, 22.414], [7.426, 3.103, 21.928], [5.662, 8.397, 23.876], [2.081, 5.992, 16.82], [3.917, 8.357, 21.918], [7.62, 6.751, 19.404], [2.381, 5.466, 18.69], [2.154, 9.54, 20.265], [9.863, 4.245, 16.344], [6.418, 0.972, 17.002], [0.408, 4.736, 18.572], [7.421, 8.352, 21.919], [3.915, 5.629, 22.121], [0.578, 10.052, 14.288], [3.92, 0.383, 22.113], [5.666, 4.517, 22.411], [2.168, 3.142, 23.881], [5.922, 1.876, 19.14], [9.052, 4.414, 20.157], [8.156, 2.208, 17.726], [0.414, 7.104, 23.503], [5.628, 8.083, 18.519], [3.926, 8.59, 19.756], [9.165, 0.696, 23.927], [9.2, 9.456, 20.177], [7.418, 5.629, 22.12], [2.163, 4.516, 22.41], [3.918, 3.105, 21.924], [3.667, 2.623, 15.368], [5.438, 6.304, 16.982], [2.265, 8.171, 12.861], [3.964, 6.597, 19.608], [1.72, 9.892, 12.802], [7.678, 1.061, 15.481], [0.027, 6.778, 15.415], [9.476, 2.151, 12.371], [6.563, 5.313, 15.752], [4.128, 4.34, 18.415], [8.796, 0.277, 13.04], [9.476, 10.493, 14.906], [4.687, 8.286, 16.73], [10.388, 3.609, 11.789], [7.401, 3.744, 15.282], [5.538, 9.755, 16.339], [8.809, 2.642, 15.81], [6.232, 6.441, 14.319], [9.817, 7.419, 17.932], [9.56, 2.459, 14.157], [8.963, 8.946, 15.772], [0.976, 5.029, 15.61], [0.515, 9.763, 18.103], [8.144, 6.414, 16.422], [3.286, 9.045, 17.802]]}, "structure_after_r2SCAN": {"cell_angstrom": [10.5, 10.5, 29.0], "elements": "O O O O O Si Si O Si Si Si Si O O O O O O Si O O O Si O Si Si O Si Si O O O O O O Si O O O O Si O O O O Si Si Si O O O Si Si Si O O O O O O O Si O O O Si O O Si Si O O Hf Hf O Hf Hf O Hf O O O O O Hf O O O O Hf O O Hf Hf Hf Hf Hf O Hf O O Hf Hf O O O O O O O O Hf O O Hf O Hf O O O O O Hf O O Hf O O O O O Hf O O O O Hf O Hf O O O Hf O Ti O O O Ti O O Ti Ta O O Ti Ti O O O Ti O O O O Ta O O O", "tags": "1110001010101101001111000100110001011100111010110101001111011100011100002121211222111211111221211111222121112222222222212111111221222111211212221111111111111111111111111", "positions_angstrom": [[7.111, 0.687, 9.45], [1.087, 7.904, 9.429], [9.528, 8.299, 12.305], [3.056, 2.138, 5.185], [9.836, 2.84, 7.478], [6.588, 8.017, 8.435], [8.986, 6.824, 11.841], [6.633, 6.939, 7.231], [2.667, 8.207, 9.206], [5.746, 5.693, 6.743], [4.646, 6.152, 14.26], [9.728, 3.36, 5.924], [9.277, 10.111, 10.391], [7.292, 4.488, 18.036], [7.892, 8.933, 8.28], [2.955, 1.902, 11.08], [4.562, 0.267, 6.353], [6.863, 2.815, 7.418], [6.418, 7.913, 11.451], [0.639, 1.081, 12.108], [4.135, 7.444, 15.125], [6.286, 7.463, 9.908], [1.737, 2.535, 6.019], [1.404, 1.349, 7.095], [3.181, 6.99, 6.598], [0.452, 6.463, 9.778], [0.522, 5.616, 8.427], [4.098, 9.515, 7.219], [8.736, 9.633, 11.838], [3.379, 0.126, 12.992], [2.936, 9.624, 8.371], [5.341, 8.984, 8.108], [10.031, 4.957, 6.049], [1.893, 9.99, 10.862], [1.696, 6.51, 6.197], [1.58, 1.081, 10.753], [3.441, 7.724, 10.534], [7.182, 9.322, 11.592], [3.284, 7.019, 8.233], [5.412, 4.876, 8.104], [4.004, 1.464, 12.28], [0.706, 1.67, 9.54], [3.913, 6.04, 12.824], [1.871, 3.975, 6.788], [4.751, 4.71, 15.054], [6.883, 3.196, 5.823], [0.519, 4.949, 12.315], [9.488, 7.426, 16.235], [3.531, 8.483, 6.096], [1.38, 4.865, 13.686], [0.426, 2.668, 5.063], [3.623, 7.495, 12.097], [5.512, 3.273, 8.218], [0.095, 1.511, 8.051], [9.41, 6.629, 10.279], [7.4, 6.762, 12.026], [9.661, 5.725, 12.776], [1.207, 5.751, 11.065], [6.562, 4.777, 5.694], [5.472, 1.196, 11.644], [7.922, 2.234, 11.398], [8.393, 10.285, 9.015], [9.449, 0.382, 7.953], [4.343, 6.039, 6.018], [8.344, 2.953, 5.216], [6.588, 1.748, 10.588], [5.749, 2.876, 9.761], [5.098, 8.156, 12.323], [0.892, 5.282, 6.889], [4.426, 1.811, 5.976], [4.299, 2.592, 7.399], [5.72, 2.302, 5.128], [7.503, 1.8, 23.466], [0.393, 3.124, 19.792], [2.25, 0.656, 23.885], [0.574, 8.463, 19.644], [4.002, 1.806, 23.465], [5.682, 9.58, 20.321], [9.542, 0.572, 18.337], [2.247, 5.91, 23.893], [0.5, 3.06, 21.887], [9.25, 8.349, 23.834], [5.236, 2.287, 16.357], [3.431, 1.261, 18.92], [4.277, 2.83, 19.688], [5.755, 0.656, 23.888], [7.729, 10.077, 18.177], [0.861, 1.73, 18.507], [2.909, 1.011, 15.927], [7.552, 2.954, 19.589], [9.231, 1.778, 19.98], [0.498, 5.585, 22.078], [3.998, 7.06, 23.463], [2.265, 0.394, 17.634], [9.251, 9.717, 22.356], [5.811, 5.829, 18.852], [7.366, 8.709, 19.599], [5.911, 4.25, 20.287], [9.089, 5.492, 18.27], [1.571, 6.853, 19.672], [9.248, 5.908, 23.896], [0.499, 1.802, 23.466], [5.752, 9.721, 22.36], [10.1, 0.972, 16.341], [5.75, 5.912, 23.892], [2.268, 3.537, 15.878], [4.033, 2.504, 13.522], [2.314, 3.892, 20.184], [7.503, 0.334, 22.068], [5.75, 3.098, 23.84], [9.251, 3.094, 23.848], [2.249, 9.723, 22.357], [2.247, 8.351, 23.829], [0.499, 8.311, 21.876], [7.501, 7.057, 23.465], [0.499, 0.338, 22.07], [9.25, 4.467, 22.373], [7.51, 3.057, 21.887], [5.746, 8.352, 23.835], [2.183, 5.953, 16.782], [4.001, 8.312, 21.877], [7.701, 6.706, 19.354], [2.464, 5.417, 18.646], [2.24, 9.499, 20.225], [9.966, 4.177, 16.318], [6.523, 0.922, 16.939], [0.494, 4.677, 18.526], [7.505, 8.306, 21.878], [3.999, 5.584, 22.08], [0.667, 9.973, 14.278], [4.004, 0.338, 22.072], [5.75, 4.472, 22.37], [2.252, 3.097, 23.84], [6.0, 1.838, 19.12], [9.132, 4.372, 20.116], [8.241, 2.153, 17.693], [0.498, 7.059, 23.462], [5.709, 8.038, 18.481], [4.012, 8.554, 19.713], [9.249, 0.651, 23.886], [9.284, 9.418, 20.141], [7.502, 5.584, 22.079], [2.247, 4.47, 22.369], [4.002, 3.06, 21.883], [3.743, 2.554, 15.338], [5.537, 6.26, 16.944], [2.34, 8.096, 12.862], [4.042, 6.564, 19.558], [1.799, 9.815, 12.777], [7.778, 1.004, 15.434], [0.117, 6.712, 15.374], [9.544, 2.093, 12.334], [6.625, 5.204, 15.725], [4.213, 4.298, 18.369], [8.88, 0.212, 13.023], [9.566, 10.409, 14.872], [4.768, 8.239, 16.684], [10.491, 3.534, 11.765], [7.516, 3.664, 15.257], [5.633, 9.699, 16.303], [8.934, 2.58, 15.763], [6.328, 6.349, 14.292], [9.883, 7.359, 17.88], [9.69, 2.393, 14.125], [9.02, 8.862, 15.716], [1.07, 4.977, 15.577], [0.597, 9.707, 18.072], [8.23, 6.325, 16.37], [3.378, 9.018, 17.763]]}, "run_times": ["melt and quench of 2 cells with the learned potential PET-MAD, 64 runs (169 atoms): 2,321 to 8,262 s each on 4 vCPUs (AMD EPYC, Intel Xeon).", "r²SCAN relaxation, 128 runs (169 atoms): 108 to 1,834 s each on 16 vCPUs (AMD EPYC, Intel Xeon).", "HSE06 single point, 4 runs (169 atoms): 456 to 996 s each on 16 vCPUs (AMD EPYC, Intel Xeon)."]}